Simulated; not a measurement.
{"formula": "Ba2Bi", "space_group": "I4/mmm", "property": "surface energy and work function", "of": {"face": "(1 0 1)", "termination": "half a plane of Ba, with Ba at 0.91 Å and Bi at 1.86 Å beneath it as cut"}, "method": {"name": "r²SCAN+rVV10 on a slab", "program": "dft", "known_error": "In our r²SCAN tests, work functions were 0.2 eV too low on average and up to 0.7 (37 faces of 16 crystals), and five elements' mean surface energies within 21% of measurement; compounds' are untested."}, "notes": ["The surface stress is rough: in our test on one face of a metal, it went from 0.8 to 1.9 N/m with the mesh and the thickness.", "The cut leaves half of one plane on each side, and a face that ends in a whole plane can have very different values.", "The cut breaks 15.3 Ba–Ba (3.72 to 4.60 Å) and 11.5 Ba–Bi (3.69 to 3.82 Å) bonds per nm², for the two new faces together.", "The slab is bare and stoichiometric. A learned potential (PET-OMat) chose its cut and starting positions, from which r²SCAN+rVV10 relaxed it. A reconstruction may have been missed, and no other thickness was tried.", "The values leave out spin–orbit coupling."], "structure": {"cell": {"a": 5.266, "c": 19.185}, "sites": [["Ba", "4c", 0, 0.5, 0], ["Ba", "4e", 0, 0, 0.1796], ["Bi", "4e", 0, 0, 0.3656]], "relaxed_in": "r²SCAN+rVV10", "starting_structure": "a calculated one from the Materials Project", "slab": {"atoms": 36, "thickness_A": 15.2, "surface_cell": {"a": 5.27, "b": 19.89, "gamma": 90.0}}}, "values": {"surface_energy_J_per_m2": 0.52, "work_function_eV": 2.27, "tensile_surface_stress_averaged_over_directions_N_per_m": 0.6, "outer_atoms_move_out_from_slab_middle_A": {"Ba": 0.38}}, "ground_state": {"method": "r²SCAN+rVV10", "program": "dft", "energy_above_hull_meV_per_atom": 20, "magnetic_order": "none"}, "notes_on_the_results": {"notes": ["Another cut of this face gives 0.52 J/m², as the mean of its two sides."]}, "run_times": {"this_property": ["The learned potential PET-OMat, first guess at the structure, which DFT may not use (6 atoms): 8 s on 4 vCPUs (Intel Xeon).", "The learned potential PET-OMat, screening and relaxations of candidate slabs, 3 runs (at most 112 atoms): from 24 s (1 face) to 2.5 min (12 faces) on 16 vCPUs, summing to 3.5 min.", "r²SCAN+rVV10 relaxation in a fixed cell, 4 runs (cell with vacuum): from 14 s (12 atoms, 49 k-points, 4 steps) to 2.0 min (24 atoms, 25 k-points, 7 steps) on 16 vCPUs (AMD EPYC), summing to 4.9 min.", "r²SCAN+rVV10 single point, 6 runs: from 13 s (12 atoms, 121 k-points, cell with vacuum) to 1.7 min (18 atoms, 66 k-points, cell with vacuum) on 16 vCPUs (AMD EPYC), summing to 4.6 min.", "r²SCAN+rVV10 single point, 2 runs (6 atoms): 28 s (847 k-points) and 36 s (1,152 k-points) on 4 vCPUs (AMD EPYC).", "Together these used 3.5 vCPU-hours.", "These runs were for 4 cuts of its faces together."]}}